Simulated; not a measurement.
{"step": "Mo(CH3)Cl3* → MoCl3* + CH3*", "face": "Mo(110)", "about": "Part of a network of reactions for the thermal atomic layer deposition of Mo on itself. The slab was cut from the crystal at rev-vdW-DF2's lattice (a = 3.149 Å), and is 6.7 Å thick, with its lowest 50% of atoms held. In rev-vdW-DF2's tests of this slab with Cl, CO and an adatom, a finer k-mesh than the energies' moved an energy of adsorption by up to 0.03 eV (1.5%), a wider cell (where the site was the same) by 0.02 eV (0.8%), and more held layers by 0.02 eV (0.9%), where the percentages are of those energies' mean size. ", "method": "Plane-wave PAW DFT in our DFT code. rev-vdW-DF2 made the structures and vibrations, from starts that learned potentials proposed, and r²SCAN+rVV10, optB88-vdW and RPBE are single points on those structures. optB88-vdW is close kin to rev-vdW-DF2, so their agreement shows little, and RPBE has no dispersion, so it binds large fragments too weakly. A star marks what is adsorbed. Each fragment is alone in its cell on a clean face, where a film that grows is crowded and rough. Energies are electronic, with no zero-point energy unless they say so. The slab is Mo64, with its lowest 32 atoms held, in a cell of 1.12 nm² by 22.5 Å, with a dipole correction. Its k-mesh is 2×2 shifted for structures and 3×3 for energies, which are extrapolated from a Gaussian smearing of 0.2 eV. Each energy had a search for lower electronic states. rev-vdW-DF2's also tested for a magnet, and the other methods have spin only where it found one. Wavenumbers are with the slab held still, so by the reduced mass the stretch of a bond to one of its atoms is too low, by up to about half where that atom is much the lighter. Reactants and products are each at their lowest found, and apart, from runs that aren't among those timed here. Atoms count as bonded within 1.22 times the sum of their covalent radii plus 0.1 Å, and hollows of different stacking aren't told apart.", "search": "The learned potential PET-MAD began 18 scans and 40 guesses with the bonds half made, and refined the lowest, which it also tried at 24 other places. Another learned potential climbed from 32 copies of the lowest tops. A second search began from a low pose of Mo(CH3)Cl3* that DFT had relaxed. DFT tried 3 of the lowest paths, and a lower one may exist. Moves between sites and conformers are taken to be faster than the step. One calculator jumped between all these structures, which is the likely cause of any warning on its trajectory's energy.", "known_errors": ["Against 15 barriers of small molecules on Ru, Rh, Ir and NiAl, derived from measurements (three are those of functionals that match molecular beams, one of them RPBE), the mean absolute error was 0.41 eV (46% of the mean size) in rev-vdW-DF2, 0.50 (55%) in r²SCAN+rVV10, 0.35 (39%) in optB88-vdW and 0.16 (18%) in RPBE. On average rev-vdW-DF2 put the 7 from the gas 0.56 eV (77%) too low, the 5 splittings on the surface 0.29 eV (31%) too low and the 3 recombinations 0.28 eV (22%) too high. In rev-vdW-DF2, 29 differences between them of over 0.2 eV (0.87 on average) were 58% off, and 86% had the right sign. So rev-vdW-DF2 missed our pass mark (0.2 eV and 25%, with differences under 50% off and 85% right in sign). RPBE met it. Trends between faces are barely tested. No measured case had a halogen, a precursor or a large ligand, or was on Mo or a silicide.", "In all 26 whole reactions that were checked against tabulated enthalpies (of metal halides, carbonyls and RuO₄), all four methods put the way from the gaseous precursor to the film too far uphill, by a mean 1.6 to 1.9 eV a molecule (47% to 57% of the mean size). Their spread doesn't show this error, and how it's shared among the steps is unknown.", "A random 162 steps were searched again on PET-MAD alone, about three times as hard and from another seed. In rev-vdW-DF2 its top was over 0.1 eV lower (about 14% of a typical barrier) in 24, and that much higher in 11. Only 10 of the lower ones were converged saddles that lead to the products, and those were at most 0.5 eV lower.", "As a test of the program alone, VASP made r²SCAN+rVV10 single points on the same structures for 1099 steps of smaller fragments without spin. Its barriers differed from our DFT code's by a mean 0.004 eV (0.6% of their mean size), and by at most 0.03."], "outcome": "The top is a saddle that was converged on DFT's forces, with a negative curvature along its mode. DFT relaxations from its two sides gave the structures before and after it. Those could stop at 0.05 eV/Å, so either may be a shelf and no true minimum.", "top_above_the_reactants_eV": {"rev-vdW-DF2": 0.15, "r²SCAN+rVV10": 0.1, "optB88-vdW": 0.14, "RPBE": 0.25, "range": "0.15 eV, 94% of their mean size (0.05 eV without RPBE)"}, "reaction_energy_eV": {"rev-vdW-DF2": 0.21, "r²SCAN+rVV10": 0.16, "optB88-vdW": 0.23, "RPBE": 0.12, "range": "0.11 eV, 61% of their mean size (0.07 eV without RPBE)", "signs": "agree"}, "rates": {"about": "By transition-state theory, at kT/h over the highest in free energy of the top and the two sides, with no tunnelling, diffusion or count of equivalent paths. Where two fragments meet, a constant is per site, and is to be multiplied by both coverages. The adsorbate's atoms vibrate harmonically on a rigid slab, with imaginary modes and those under 50 cm⁻¹ raised to that, which understates the entropy of what is loosely bound.", "°C": [200, 300, 400], "forward": {"rev-vdW-DF2_zero_point_change_to_the_top_eV": -0.03, "rev-vdW-DF2_prefactor_over_the_top_at_300_°C_per_s": "6.6e+12", "log10_rate_constant_per_s": {"rev-vdW-DF2": [11.0, 11.4, 11.8], "r²SCAN+rVV10": [11.5, 11.9, 12.1], "optB88-vdW": [10.8, 11.3, 11.6], "RPBE": [10.3, 10.8, 11.1], "range": [1.2, 1.1, 1.0], "range_without_RPBE": [0.7, 0.6, 0.5]}}, "backward": {"rev-vdW-DF2_zero_point_change_to_the_top_eV": 0.0, "rev-vdW-DF2_prefactor_over_the_top_at_300_°C_per_s": "6.6e+12", "log10_rate_constant_per_s": {"rev-vdW-DF2": [13.0, 13.1, 13.1], "r²SCAN+rVV10": [13.0, 13.1, 13.1], "optB88-vdW": [13.0, 13.1, 13.1], "RPBE": [11.4, 11.7, 11.9], "range": [1.6, 1.4, 1.2], "range_without_RPBE": [0.0, 0.0, 0.0]}}}, "in_rev-vdW-DF2": {"apart": {"Mo(CH3)Cl3*": "Mo to 4 Mo; C to 1 Mo; H to 1 Mo; Cl to 1 Mo (×2); Cl to 3 Mo", "MoCl3*": "Mo to 3 Mo; Cl to 2 Mo (×2)", "CH3*": "C to 3 Mo"}, "along_the_path": {"before": {"eV_against_the_top_on_the_structures_mesh": -0.05, "parting_Mo1–C2_Å": 2.17, "bonded": "Mo to 4 Mo; C to 1 Mo; H to 1 Mo; Cl to 3 Mo; Cl to 2 Mo; Cl to 1 Mo"}, "top": {"eV_against_the_top_on_the_structures_mesh": 0.0, "parting_Mo1–C2_Å": 2.33, "bonded": "Mo to 4 Mo; C to 1 Mo; Cl to 3 Mo; Cl to 2 Mo; Cl to 1 Mo"}, "after": {"eV_against_the_top_on_the_structures_mesh": -0.74, "parting_Mo1–C2_Å": 3.34, "bonded": "Mo to 4 Mo; C to 3 Mo; H to 1 Mo (×2); Cl to 3 Mo; Cl to 2 Mo; Cl to 1 Mo"}}, "at_the_top": {"bonds_to_the_slab_Å": {"Mo1–Mo(s)": [2.4, 2.45, 3.12, 3.38], "C2–Mo(s)": [2.41], "Cl6–Mo(s)": [2.5, 2.6, 2.69], "Cl7–Mo(s)": [2.56, 2.74], "Cl8–Mo(s)": [2.53]}, "own_bonds_Å": {"Mo1–C2": 2.33, "C2–H3": 1.1, "C2–H4": 1.13, "C2–H5": 1.11, "Mo1–Cl6": 2.91, "Mo1–Cl7": 2.54, "Mo1–Cl8": 2.43}, "bader_charge_e": -1.51, "bader_charges_e": {"Mo1": 0.73, "C2": -0.43, "H3": 0.02, "H4": -0.04, "H5": 0.02, "Cl6": -0.6, "Cl7": -0.62, "Cl8": -0.59}, "work_function_eV": {"clean": 4.84, "with_it": 4.4}, "d_band_centre_of_the_bonded_atoms_when_clean_eV": -0.21, "largest_move_of_a_slab_atom_Å": 0.15, "wavenumbers_cm-1": "75i 48 81 89 101 142 166 171 176 177 212 227 233 284 309 392 454 657 1164 1307 1377 2556 2840 2992", "structure_Å": "Mo1 0.00 0.00 2.00; C2 0.73 -2.19 2.34; H3 1.76 -2.17 2.71; H4 0.48 -3.26 2.04; H5 0.03 -2.13 3.20; Cl6 -0.34 2.89 2.00; Cl7 -2.52 -0.16 2.30; Cl8 2.22 0.77 2.62; Mo(s) -2.39 -1.42 0.07; Mo(s) 0.32 -1.41 0.09; Mo(s) -0.55 1.28 -0.02; Mo(s) 2.22 1.13 0.12; Mo(s) -1.59 3.84 0.05; Mo(s) 1.27 3.72 0.01; Mo(s) -3.35 1.19 0.07"}}, "notes": ["Past the top further bonds part, to give MoCl2* + CH3* + Cl*, so the path doesn't end at the equation's products, and any backward rate follows only from detailed balance.", "In rev-vdW-DF2, r²SCAN+rVV10, optB88-vdW the top lies below the reactants or the products, so the barrier is only the rise to the higher of those."], "run_times": ["a search for a fragment's poses with the learned potential PET-MAD (72 atoms): 806 s on 16 vCPUs (Intel Xeon).", "a search for a step's saddles with the learned potential PET-MAD, 2 runs (72 atoms): 929 to 1,244 s each on 16 vCPUs (Intel Xeon).", "rev-vdW-DF2 search for a saddle and its ends in our DFT code, with the learned potential PET-MAD choosing the steps, 4 runs (72 atoms): 876 to 4,753 s each on 16 vCPUs (Intel Xeon).", "rev-vdW-DF2 relaxation of a slab in our DFT code (64 atoms): 29 s on 16 vCPUs (AMD EPYC).", "rev-vdW-DF2 single point on a slab in our DFT code, with a search for lower electronic states, 3 runs (64 to 72 atoms): 19 to 298 s each on 16 vCPUs (AMD EPYC).", "r²SCAN+rVV10 single point on a slab in our DFT code, with a search for lower electronic states, 2 runs (64 to 72 atoms): 123 to 173 s each on 16 vCPUs (AMD EPYC, Intel Xeon).", "optB88-vdW single point on a slab in our DFT code, with a search for lower electronic states, 2 runs (64 to 72 atoms): 37 to 117 s each on 16 vCPUs (AMD EPYC, Intel Xeon).", "RPBE single point on a slab in our DFT code, with a search for lower electronic states, 2 runs (64 to 72 atoms): 32 to 122 s each on 16 vCPUs (AMD EPYC, Intel Xeon).", "searches for saddles and their ends with a learned potential, and not DFT (72 atoms): 25 s on one shared H100.", "rev-vdW-DF2 force constants of an adsorbate by finite differences in our DFT code, 2 runs (72 atoms): 260 to 1,214 s each on 16 vCPUs (AMD EPYC, Intel Xeon)."]}